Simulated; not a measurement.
{"material": "amorphous SiO₂/largely crystalline HfO₂ with an oxide layer of 75% Eu and 25% La", "family": "dipole layers between amorphous silica and largely crystalline hafnia", "design": {"dopant": "Eu", "codopant": "La", "share": 25}, "added_cations_1e14_per_cm2": {"Eu": 5.44, "La": 1.81}, "method": "Learned potentials made this structure. NEP89 quenched the two films, and PET-MAD relaxed them, and then, with every mass set to 25 u, melted the middle of the stack at 5000 K, held it at 3200 K for 4.5 ps, cooled it to 1400 K in 9 ps and then to 100 K, and relaxed it. r²SCAN in VASP at 420 eV (PAW, Γ point, dipole correction) then relaxed it for up to 12 steps, towards 0.12 eV/Å. Atoms tagged 0 stayed where the potentials put them, and those tagged 2 moved as one body. A threshold shift is the vacuum step of a blank, which is the same stack with a layer of HfO₂, less this stack's. The learned potential is poor for open 4f shells, so it melted Y in place of Eu, and only the DFT relaxation tells the two apart. There Eu is trivalent, with its 4f electrons held in the core, so their levels are left out of the gap. Our DFT code has no PAW file of Eu, Gd or Yb with 4f in the core, so VASP calculated these cells. The undoped ones are our DFT code's.", "check_against_measurements": {"summary": "This method missed its check against measured shifts twice. At first, against the stack with no layer, only three of La, Al, Y, Mg and Sc had the right sign, where four were asked. The blank was brought in after that, and Ti, Ta, Sr and three lanthanides were tried, the last with Y standing in for them in the melt. Differences between layers were then 0.32 V off (root mean square), where 0.25 was allowed and predicting no change gives 0.44. Against the blank, ten of the 11 shifts were too negative, and two of the three measured as positive weren't reproduced. The most negative shift was about twice the largest reported for it, and for the four new elements with negative measured shifts, differences were no better than predicting none. So the check supports a large change's direction, and not its size. Most measured doses are unknown, and two values are inferred from abstracts. The other elements, and the gap, thickness and energy, are unchecked.", "properties": {"threshold shift": {"bar": "missed, with differences between layers 0.32 V off, where 0.25 was allowed and predicting no change gives 0.44, and two of three measured positive shifts not reproduced", "least_change_taken_as_resolved": "0.75 V"}}}, "limits": "There is no silicon channel, gate metal or fixed charge, and the layer was put at the interface by hand. The potentials have no explicit long-range electrostatics. PET-MAD's energies favour large dipoles more than r²SCAN's do, so it probably exaggerates differences between layers. The slab's free faces can set its gap. The melt's height is fixed by an assumed volume for each oxide, which the added thickness mostly repeats.", "zero_of_the_shifts": "The blank only adds HfO₂ to HfO₂, which should shift nothing, yet its vacuum step lies 0.26 ± 0.05 V from that of the stack with no layer, for an unknown cause. So the zero of these shifts is unsure by about that much, and those from the blank were mostly more negative than the measured ones.", "cells": 128, "threshold_shift_V": {"mean": -0.453, "standard_error": 0.068}, "added_thickness_angstrom": {"mean": 2.793, "standard_error": 0.021}, "slab_gap_r2SCAN_plus_HSE06_opening_eV": {"mean": 5.091, "standard_error": 0.044}, "energy_per_cation_from_crystalline_oxide_eV": {"mean": -0.264, "standard_error": 0.031}, "single_cells_shifts_V": [0.44, -1.01, -0.02, -0.34, -0.32, -0.32, -0.45, -0.71, -0.96, -0.35, -1.34, -0.24, -1.03, -1.32, 0.12, -1.04, -1.62, -0.93, -0.79, 1.47, -0.56, 0.3, -1.44, 0.11, 0.37, 0.89, 0.37, -0.88, -1.56, 0.16, -0.29, -0.47, -0.47, -0.17, -0.93, -1.03, -1.02, 0.59, -1.26, -1.72, -0.58, 0.61, 0.63, -1.1, -1.09, -0.5, -1.12, 1.26, 0.15, -0.55, -1.09, -0.4, -0.6, 0.4, 1.25, -1.08, -0.94, -0.68, 0.79, 0.99, -0.38, -0.12, 0.59, -1.21, -1.91, 0.29, -1.62, -0.98, -0.04, 0.29, -0.2, 0.43, 0.77, 0.88, -0.16, -0.66, 0.06, -1.82, -1.41, -1.32, -0.9, -0.74, -0.04, -1.11, -0.04, -1.84, 0.2, 0.08, -0.54, -0.41, -1.58, -0.82, -0.67, -0.13, -0.64, -0.38, -0.92, 1.34, -0.66, -1.14, -1.29, -1.17, -0.86, -0.66, 0.62, -0.58, 0.03, -0.53, -0.77, -0.84, 0.22, -1.07, -1.62, -0.19, 1.37, -0.27, 0.94, 0.31, -1.94, -0.55, -0.94, -1.71, -0.32, -0.47, -0.68, -0.93, -0.57, -0.61], "report": "Means over 128 cells, each ± its standard error. Of its oxygens, 46% also bind Si and 58% Hf. Its depths have a standard deviation of 2.1 Å.\nLa: effective coordination number 5.2, with La–O bonds of 2.42 Å. Of its oxygens, 48% also bind Si and 54% Hf. Its depths have a standard deviation of 1.8 Å.\nAgainst the stack with no layer, Si–O–Si bridges change by −2.8 ± 0.2 a cell, and oxygens on just one Si by +5.6 ± 0.4. Against the blank, whose HfO₂ itself opens about two bridges, they change by −0.7 ± 0.2 and +1.5 ± 0.3.\nThickness added to the stack with no layer: +2.79 ± 0.02 Å. The melt was held 2.86 Å taller, by an assumed 39.4 Å³ for each added cation with its oxygen, so this thickness mostly repeats an input.\nGap of the whole slab: 5.09 ± 0.04 eV, against 5.09 in the blank. It is r²SCAN's mean of 3.97 eV, plus the 1.12 eV that HSE06 adds in 4 of the cells.\nIn r²SCAN the highest filled state lies 91% on O, with 27% in the two unmelted outer layers. In r²SCAN the lowest empty state lies 55% on Hf, 20% on O, 12% on Eu, 9% on La, with 52% in the two unmelted outer layers. A state's shares are of its weight inside VASP's PAW spheres, and another division would give other shares.\nEnergy to take in a cation from Eu₂O₃ (space group 206, relaxed in r²SCAN in VASP) and La₂O₃ (space group 164, relaxed in r²SCAN in VASP): −0.26 ± 0.03 eV. It includes what the fast quench leaves in the glass.\nThe learned potential is poor for open 4f shells, so it melted Y in place of Eu, and only the DFT relaxation tells the two apart. The undoped ones are our DFT code's.\nr²SCAN's root mean square force on the melted atoms was 0.39 eV/Å before it relaxed them. The largest force left in a cell has a median of 0.26 eV/Å, and is at most 1.18.", "run_times": ["melt and quench of 2 cells with the learned potential PET-MAD, 64 runs (164 atoms): 1,841 to 7,386 s each on 4 vCPUs (AMD EPYC, Intel Xeon).", "r²SCAN relaxation in VASP, 128 runs (164 atoms): 1,684 to 7,032 s each on 16 vCPUs (AMD EPYC, Intel Xeon).", "HSE06 single point in VASP, 4 runs (164 atoms): 1,469 to 5,395 s each on 16 vCPUs (AMD EPYC, Intel Xeon)."]}